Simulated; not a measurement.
{"film": "amorphous In–Ga–Zn oxide (In:Ga:Zn = 4:2:3)", "defect": "one added H", "series": "Added H atoms in amorphous In–Ga–Zn oxide (In:Ga:Zn = 4:2:3), from site to site", "method": "Plane-wave PAW DFT in our DFT code, at the one k-point (¼, ¼, ¼) and at the film's own fixed lattice. r²SCAN found the structures, with the middle of a smooth cutoff at 330 eV in the searches and then at 540 eV. HSE06, DD-PBE0 and HISS are single points at those structures, at 510 eV. DD-PBE0 has 1/ε∞ = 0.267 of exact exchange, by the film's calculated ε∞, and HISS is a double range-separated hybrid. An even number of electrons was relaxed without spin, and then tested for a lower magnetic state in r²SCAN, but in the hybrids only at saddles with a narrow gap. \"HSE06, relaxed\" is no single point, but has each structure converged again in HSE06. At each charge DFT relaxed starting structures about the site, and for a full shell that stayed there a learned potential proposed more. The lowest form at the site was taken, which needn't be the lowest in the cell. Where hops were searched, it then settled, step by step, into any lower minimum that it reaches with its electrons kept, either over less than 0.2 eV or, if that minimum is no hop away, by a way no higher than its lowest hop. Values are for the settled form unless they say otherwise. H was searched throughout one sphere, of radius 3.5 Å about an O, so its forms lie at different places. At +1 it's a hydroxyl. At −1 it was searched as H⁻ on metal, and separately as a hydroxyl beside two electrons that metals trap within 4.2 Å of the H, and a level takes the lower of those in each method unless it says otherwise. That second search mostly began by drawing two metals together as the O between them made way. It had no learned potential, hops or settling, so how fast its form arises is unknown, and charge 0 wasn't started from it. A hop moves an O or H by over 1.5 Å to another site, or changes what an H is bonded to. It keeps any trapped electrons at every minimum and saddle on its way, and in r²SCAN has a barrier back of at least 0.15 eV. Its barrier is r²SCAN's highest saddle over the start, with no zero-point energy or correction for images. Where it has several, those within 0.1 eV of that one were tested too, and some lower ones, as where its prefactor is large. Its rate adds the waiting time over any of them that lengthens the wait by a quarter or more in some method. An untested one may still be the slowest. A rate is along that one way, and counts no time in any minimum but the start. A hop's end may fall further. A single hop may be undone, so these aren't the activation energies of diffusion. Climbing-image nudged elastic bands (NEBs) ran towards the likeliest neighbouring minima. A saddle was sought at each hump, and any that converged was relaxed down both sides, until saddles, or NEBs with no hump, joined the two ends, or a few rounds had run. The lowest hops found are given, with each sort of end in turn. Rates are from harmonic transition-state theory with quantum modes and no thermal expansion, times Skodje and Truhlar's tunnelling factor for a parabolic barrier. A prefactor is one saddle's rate divided by exp(−barrier/kT), so it includes the zero-point energy, which the barrier leaves out. Every method's rate has r²SCAN's prefactor, in which any other mode within 15 cm⁻¹ of zero counts as 15. The modes are the whole cell's, at the lower cutoff. Structures and charges are r²SCAN's. In, Ga and Zn count as bonded to O within 2.65, 2.35 and 2.5 Å, and to H within 2.45, 2.2 and 2.25. A bond to O is broken or made if it passes that by 0.15 Å on both sides. Coordinates are in Å from the O, the vacant site, the H or the middle of two H.", "film's_making": "The film is modelled by 6 cubic, periodic and stoichiometric cells of 168 atoms, with no surface and no hydrogen of their own. A learned potential cooled each from a melt, at 10 K/ps from 1,900 to 700 K, at no pressure. 2 more of this film's cells were dropped for beginning to crystallise. r²SCAN relaxed the cells to zero pressure, though a cube keeps a shear stress of about 1 GPa, and aged them: it put a vacancy (neutral, and +2) or a proton at each O, or a hydride beside each metal atom, relaxed, undid that and relaxed again, and kept any form that was over 0.04 eV lower with no O–O or metal–metal bond. A wider search can still find lower ones. A sputtered or ALD film isn't made so, and its structure may differ.", "known_errors": "At 34 sites r²SCAN's search was repeated with twice the effort and another seed. Of their 50 lowest barriers, 37 stayed within 0.05 eV. The rest moved by a median of 24%, and three several-fold, mostly as the defect began in another form. At the full cutoff and with opposite finite differences, 12 hops' r²SCAN prefactors moved by 0.08 of a decade (root mean square; 20%), but the harmonic approximation itself wasn't tested. Converged again in cells eight times as large, in r²SCAN at the lower cutoff, 61 barriers moved by 0.10 eV (root mean square; 12% of their mean), and most where the defect rearranges the film widely. Nine more had saddles whose filled level lay over r²SCAN's conduction edge or within 0.3 eV of it, and at least four of those ionised. Even with their electrons kept at the defect, the nine fell by 25% on average (17% in HSE06 at those structures), and two by over 75%. At the same structures, 31 r²SCAN barriers differed in VASP by 0.05 eV (root mean square; 6%). Against the RPA at the same structures, 36 barriers of defects with H were on average 12% lower in r²SCAN, and 7 to 8% in HSE06 and DD-PBE0, while HISS's scattered by 12%. For 24 of bare vacancies, the root mean square difference was 5% in HSE06 and DD-PBE0, 10% in r²SCAN and 14% in HISS. ", "lab_check": "We found no measurement of single hops in a film, or of H⁻'s, so only H⁺'s long-range diffusion was tested. For H⁺ in crystalline In₂O₃, HSE06's diffusivity at 450 °C was 6 times the measured one, within our bar of 30 times, but its activation energy was 44% (0.21 eV) too high, which misses our bar of 25%. In amorphous InGaZnO₄, HSE06's diffusivity (a geometric mean of eight cells) was off from four measured ones by a factor of 12 (from the logarithms' root mean square), within the bar of 30, being about 12 times too low at 100 °C and 19 times too high at 400. Its activation energy was 54% (0.44 eV) over the slope through those four, which misses the bar of 25%, and the other methods' were 46 to 68% over. The search was widened after the first comparison, in which HSE06 had a factor of 14 and 61%. The four are from one study, by way of a later paper's figure, of films rich in H whose ratio we took to be 1:1:1, and don't lie on one line: deuterium's slope up to 200 °C is 0.89 eV, and H's from 300 °C is 1.29. In crystalline ZnO, where we set no bar as measured slopes disagree, HSE06's diffusivity at 300 °C was about 85 times two measured ones, which traps may lower. Models of films' anneals and transistors' drift that were built on like calculations have missed their tests against measurements.", "cell": {"atoms": "In32 Ga16 Zn24 O96", "side_Å": 13.0, "film's_density_g/cm³": 6.04}, "site": "cell 3, site 149, an O that was chosen at random, apart from its cell's others", "charges": [{"charge": "+1", "start": {"hydrogen_is": "a hydroxyl", "hydrogen": [{"nearest_O_Å": 0.994, "next_O_Å": 1.71, "between_those_O_Å": 2.68, "nearest_O's_metals": "Zn at 2.09 Å (5 O), In at 2.18 Å (6 O), In at 2.34 Å (6 O)", "Bader_charge_e": 0.61}]}, "search": "18 relaxations at neighbouring places, 46 NEBs and 36 saddles", "hops": [{"hop": "the proton moves to another O", "saddles_on_the_way": 1, "H_moves_Å": [2.26], "film's_change": {"furthest_move": "O by 1.00 Å", "move_over_0.5_Å": "7 O and 1 In", "bonds_broken": "2 In–O, 1 Ga–O and 2 Zn–O", "bonds_made": "3 In–O"}, "saddle": {"its_unstable_mode_moves_most": "H", "hydrogen": [{"nearest_O_Å": 1.199, "next_O_Å": 1.23, "between_those_O_Å": 2.39, "nearest_O's_metals": "Zn at 1.98 Å (4 O), In at 2.19 Å (6 O), In at 2.30 Å (6 O)", "Bader_charge_e": 0.59}], "atoms_within_3.5_Å_of_the_moving_H_xyz": "H 0.00 0.00 0.00; O -0.32 -0.26 -1.13; O 0.71 0.37 0.94; In 1.78 0.35 -1.16; Zn -2.03 0.62 -0.67; Zn 0.65 -1.35 1.66; O -1.43 2.31 0.41; In 0.45 2.59 1.31; O 1.68 2.45 -0.51; O 1.00 -2.88 0.56; In -1.20 -1.90 -2.48; O 2.42 -1.55 -1.90", "imaginary_wavenumber_cm⁻¹": 888}, "end": {"hydrogen_is": "a hydroxyl", "hydrogen": [{"nearest_O_Å": 0.971, "next_O_Å": 2.13, "between_those_O_Å": 2.72, "nearest_O's_metals": "Zn at 1.89 Å (4 O), In at 2.36 Å (6 O), In at 2.44 Å (6 O)", "Bader_charge_e": 0.58}]}, "end_over_the_start_eV": {"r²SCAN": 0.65, "HSE06": 0.77, "DD-PBE0": 0.77, "HISS": 0.84}, "barrier_eV": {"r²SCAN": 0.87, "HSE06": 0.97, "DD-PBE0": 0.98, "HISS": 1.06}, "barrier's_range_across_methods": {"eV": 0.19, "percent_of_their_mean": 20}, "zero-point_change_eV": -0.13, "rates": {"100 °C": {"prefactor_THz": 290.0, "log10_of_the_rate_per_second": {"r²SCAN": 2.7, "HSE06": 1.4, "DD-PBE0": 1.3, "HISS": 0.1}, "range_in_decades": 2.6, "H's_rate_over_D's": 4.1}, "250 °C": {"prefactor_THz": 89.0, "log10_of_the_rate_per_second": {"r²SCAN": 5.6, "HSE06": 4.6, "DD-PBE0": 4.5, "HISS": 3.7}, "range_in_decades": 1.9, "H's_rate_over_D's": 2.7}, "400 °C": {"prefactor_THz": 49.0, "log10_of_the_rate_per_second": {"r²SCAN": 7.2, "HSE06": 6.5, "DD-PBE0": 6.4, "HISS": 5.7}, "range_in_decades": 1.5, "H's_rate_over_D's": 2.2}}, "notes": ["At the end, relaxing in HSE06 led to another structure, with a move of 0.7 Å, so that has no value."]}, {"hop": "the proton moves to another O", "saddles_on_the_way": 1, "H_moves_Å": [3.71], "film's_change": {"furthest_move": "Zn by 1.31 Å", "move_over_0.5_Å": "3 Zn, 3 O and 1 In", "bonds_broken": "1 In–O and 4 Zn–O", "bonds_made": "4 In–O and 2 Zn–O"}, "saddle": {"its_unstable_mode_moves_most": "H", "hydrogen": [{"nearest_O_Å": 1.195, "next_O_Å": 1.23, "between_those_O_Å": 2.42, "nearest_O's_metals": "Zn at 2.01 Å (4 O), In at 2.08 Å (5 O), In at 2.35 Å (6 O)", "Bader_charge_e": 0.6}], "atoms_within_3.5_Å_of_the_moving_H_xyz": "H 0.00 0.00 0.00; O -0.98 -0.15 -0.67; O 0.92 0.18 0.80; Zn -0.54 1.27 1.50; In 0.05 -1.72 -1.55; O -1.91 -0.47 2.02; Zn -1.69 0.38 -2.47; Zn 1.61 -0.65 2.56; O -2.25 2.00 0.81; O -0.91 -2.98 -0.24; In -3.11 0.12 0.30; O 1.34 -0.38 -2.88; In 3.03 0.90 0.49", "imaginary_wavenumber_cm⁻¹": 790}, "end": {"hydrogen_is": "a hydroxyl", "hydrogen": [{"nearest_O_Å": 0.984, "next_O_Å": 1.73, "between_those_O_Å": 2.64, "nearest_O's_metals": "Zn at 2.08 Å (5 O), In at 2.12 Å (6 O), In at 2.29 Å (6 O)", "Bader_charge_e": 0.61}]}, "end_over_the_start_eV": {"r²SCAN": 0.21, "HSE06": 0.4, "DD-PBE0": 0.41, "HISS": 0.61}, "barrier_eV": {"r²SCAN": 0.92, "HSE06": 1.0, "DD-PBE0": 1.02, "HISS": 1.14}, "barrier's_range_across_methods": {"eV": 0.22, "percent_of_their_mean": 22}, "zero-point_change_eV": -0.16, "rates": {"100 °C": {"prefactor_THz": 1500.0, "log10_of_the_rate_per_second": {"r²SCAN": 2.7, "HSE06": 1.6, "DD-PBE0": 1.4, "HISS": -0.3}, "range_in_decades": 3.0, "H's_rate_over_D's": 4.3}, "250 °C": {"prefactor_THz": 390.0, "log10_of_the_rate_per_second": {"r²SCAN": 5.7, "HSE06": 4.9, "DD-PBE0": 4.8, "HISS": 3.6}, "range_in_decades": 2.2, "H's_rate_over_D's": 2.8}, "400 °C": {"prefactor_THz": 210.0, "log10_of_the_rate_per_second": {"r²SCAN": 7.4, "HSE06": 6.8, "DD-PBE0": 6.7, "HISS": 5.7}, "range_in_decades": 1.7, "H's_rate_over_D's": 2.2}}}, {"hop": "the proton moves to another O", "saddles_on_the_way": 2, "H_moves_Å": [4.4], "film's_change": {"furthest_move": "Zn by 1.37 Å", "move_over_0.5_Å": "3 Zn, 5 O and 1 In", "bonds_broken": "1 In–O and 3 Zn–O", "bonds_made": "3 In–O and 2 Zn–O"}, "saddle": {"its_unstable_mode_moves_most": "H", "hydrogen": [{"nearest_O_Å": 1.158, "next_O_Å": 1.31, "between_those_O_Å": 2.43, "nearest_O's_metals": "In at 2.11 Å (5 O), In at 2.20 Å (6 O), In at 2.30 Å (6 O)", "Bader_charge_e": 0.58}], "atoms_within_3.5_Å_of_the_moving_H_xyz": "H 0.00 0.00 0.00; O 0.82 0.55 -0.60; O -0.54 -0.81 0.88; In 1.50 -0.35 1.41; In -0.61 0.83 -2.12; O -0.38 -1.43 -2.11; Zn -2.25 -0.03 1.59; In -1.46 -2.44 -0.36; O 1.41 1.87 1.71; O 2.12 -2.08 0.28; Zn 1.36 -2.17 -1.57; In 1.36 2.67 -0.29; O -3.03 -1.20 0.11; O -0.36 2.88 -1.57; O -1.68 1.70 2.48", "imaginary_wavenumber_cm⁻¹": 730}, "end": {"hydrogen_is": "a hydroxyl", "hydrogen": [{"nearest_O_Å": 0.968, "next_O_Å": 2.36, "between_those_O_Å": 3.22, "nearest_O's_metals": "In at 2.21 Å (5 O), In at 2.27 Å (6 O), In at 2.29 Å (6 O)", "Bader_charge_e": 0.58}]}, "end_over_the_start_eV": {"r²SCAN": 0.13, "HSE06": 0.26, "DD-PBE0": 0.26, "HISS": 0.32}, "barrier_eV": {"r²SCAN": 1.07, "HSE06": 1.13, "DD-PBE0": 1.14, "HISS": 1.19}, "barrier's_range_across_methods": {"eV": 0.12, "percent_of_their_mean": 11}, "zero-point_change_eV": -0.13, "rates": {"100 °C": {"prefactor_THz": 460.0, "log10_of_the_rate_per_second": {"r²SCAN": 0.2, "HSE06": -0.7, "DD-PBE0": -0.8, "HISS": -1.4}, "range_in_decades": 1.6, "H's_rate_over_D's": 3.2}, "250 °C": {"prefactor_THz": 190.0, "log10_of_the_rate_per_second": {"r²SCAN": 3.9, "HSE06": 3.3, "DD-PBE0": 3.3, "HISS": 2.8}, "range_in_decades": 1.2, "H's_rate_over_D's": 2.4}, "400 °C": {"prefactor_THz": 120.0, "log10_of_the_rate_per_second": {"r²SCAN": 6.0, "HSE06": 5.6, "DD-PBE0": 5.5, "HISS": 5.1}, "range_in_decades": 0.9, "H's_rate_over_D's": 2.0}}}], "notes": ["At the start, relaxing in HSE06 led to another structure, with a move of 0.6 Å, so that has no value."]}, {"charge": "−1", "start": {"hydrogen_is": "H on metal", "hydrogen": [{"nearest_O_Å": 2.669, "its_metals": "Zn at 1.70 Å (3 O), Zn at 1.75 Å (3 O), In at 2.39 Å (5 O)", "Bader_charge_e": -0.47}]}, "search": "40 relaxations at neighbouring places, 22 NEBs and 25 saddles", "ionising": "It can give electrons to the conduction band, as it becomes a hydroxyl. In r²SCAN the lowest such way found has its top 2.12 eV over the start. That is only an upper bound, and has no rate, since the band lies well over its true edge at this k-point.", "hops": [{"hop": "from H on metal to a hydroxyl", "saddles_on_the_way": 2, "H_moves_Å": [2.37], "film's_change": {"furthest_move": "Zn by 1.16 Å", "move_over_0.5_Å": "1 Zn and 1 O", "bonds_broken": "1 In–O and 1 Zn–O", "bonds_made": "1 In–O and 1 Zn–O"}, "saddle": {"its_unstable_mode_moves_most": "H", "hydrogen": [{"nearest_O_Å": 1.386, "next_O_Å": 2.49, "between_those_O_Å": 2.93, "nearest_O's_metals": "In at 2.19 Å (5 O), In at 2.20 Å (6 O), In at 2.25 Å (6 O)", "its_metals": "Zn at 1.87 Å (3 O), Zn at 1.95 Å (3 O), In at 2.35 Å (5 O)", "Bader_charge_e": 0.01}], "atoms_within_3.5_Å_of_the_moving_H_xyz": "H 0.00 0.00 0.00; O 1.36 -0.21 0.15; Zn -0.79 0.24 -1.67; Zn -1.48 1.00 0.78; In 0.54 -1.68 1.55; O 0.29 1.92 -1.56; In 1.63 2.03 0.16; O 0.06 -1.46 -2.17; O -0.10 2.26 1.42; O -1.28 -2.48 1.15; In 2.22 -1.67 -1.24; O 0.96 -3.04 -0.13; O 0.38 -0.30 3.18; In -0.98 -3.04 -1.07; O -2.54 0.04 2.36", "imaginary_wavenumber_cm⁻¹": 1367}, "end": {"hydrogen_is": "a hydroxyl", "hydrogen": [{"nearest_O_Å": 0.979, "next_O_Å": 2.23, "between_those_O_Å": 2.92, "nearest_O's_metals": "In at 2.23 Å (6 O), In at 2.28 Å (5 O), In at 2.36 Å (6 O)", "Bader_charge_e": 0.55}], "trapped_electrons": {"of_the_highest_filled_level": "Zn with 3 O has 17% (and gains 0.49 e), Zn with 3 O has 15% (and gains 0.41 e)", "closest_of_those_metals": "Zn–Zn at 2.63 Å, against 3.12 in the perfect film"}}, "end_over_the_start_eV": {"r²SCAN": 0.91, "HSE06": 0.92, "DD-PBE0": 0.96, "HISS": 1.25, "HSE06, relaxed": 0.91}, "barrier_eV": {"r²SCAN": 1.6, "HSE06": 1.71, "DD-PBE0": 1.75, "HISS": 2.01, "HSE06, relaxed": 1.71}, "barrier's_range_across_methods": {"eV": 0.42, "percent_of_their_mean": 24}, "zero-point_change_eV": -0.08, "rates": {"100 °C": {"prefactor_THz": 1000.0, "log10_of_the_rate_per_second": {"r²SCAN": -6.6, "HSE06": -8.1, "DD-PBE0": -8.6, "HISS": -12.2, "HSE06, relaxed": -8.1}, "range_in_decades": 5.6, "H's_rate_over_D's": 4.5}, "250 °C": {"prefactor_THz": 280.0, "log10_of_the_rate_per_second": {"r²SCAN": -1.0, "HSE06": -2.0, "DD-PBE0": -2.4, "HISS": -5.0, "HSE06, relaxed": -2.0}, "range_in_decades": 4.0, "H's_rate_over_D's": 2.2}, "400 °C": {"prefactor_THz": 180.0, "log10_of_the_rate_per_second": {"r²SCAN": 2.3, "HSE06": 1.5, "DD-PBE0": 1.2, "HISS": -0.8, "HSE06, relaxed": 1.4}, "range_in_decades": 3.1, "H's_rate_over_D's": 1.8}}, "notes": ["At the end, in r²SCAN, the highest filled level lies over the conduction edge or within 0.3 eV of it, so in a larger cell the band may take its electrons."]}, {"hop": "H moves among the metals", "saddles_on_the_way": 2, "H_moves_Å": [3.6], "film's_change": {"furthest_move": "O by 2.11 Å", "move_over_0.5_Å": "5 O and 2 Zn", "bonds_broken": "2 In–O, 1 Ga–O and 4 Zn–O", "bonds_made": "1 In–O and 3 Zn–O"}, "saddle": {"its_unstable_mode_moves_most": "H", "hydrogen": [{"nearest_O_Å": 2.351, "its_metals": "Zn at 1.82 Å (4 O), Ga at 1.98 Å (4 O), In at 2.30 Å (5 O)", "Bader_charge_e": -0.5}], "atoms_within_3.5_Å_of_the_moving_H_xyz": "H 0.00 0.00 0.00; Zn 0.13 -0.23 -1.80; Ga -1.41 -1.01 0.95; In -0.67 1.76 1.32; O -0.36 -0.13 2.32; O 1.05 1.56 -1.73; O -1.51 -1.97 -0.63; O -1.77 0.65 -1.94; O -2.58 0.42 0.95; Zn 2.17 -2.06 -0.19; In 2.44 1.81 -0.14; O 1.73 -1.50 -2.10; O 3.09 -0.34 -0.07; O -1.13 3.01 -0.38; Zn 1.24 -1.12 2.82; O 1.33 2.44 1.83; Ga -0.25 2.81 -2.01", "imaginary_wavenumber_cm⁻¹": 146}, "end": {"hydrogen_is": "H on metal", "hydrogen": [{"nearest_O_Å": 2.424, "its_metals": "In at 1.85 Å (5 O), In at 1.90 Å (5 O)", "Bader_charge_e": -0.42}]}, "end_over_the_start_eV": {"r²SCAN": 1.23, "HSE06": 1.32, "DD-PBE0": 1.33, "HISS": 1.47, "HSE06, relaxed": 1.31}, "barrier_eV": {"r²SCAN": 1.62, "HSE06": 1.75, "DD-PBE0": 1.78, "HISS": 2.02, "HSE06, relaxed": 1.76}, "barrier's_range_across_methods": {"eV": 0.4, "percent_of_their_mean": 23}, "zero-point_change_eV": -0.11, "rates": {"100 °C": {"prefactor_THz": 110.0, "log10_of_the_rate_per_second": {"r²SCAN": -7.8, "HSE06": -9.6, "DD-PBE0": -10.0, "HISS": -13.2, "HSE06, relaxed": -9.7}, "range_in_decades": 5.5, "H's_rate_over_D's": 1.3}, "250 °C": {"prefactor_THz": 67.0, "log10_of_the_rate_per_second": {"r²SCAN": -1.7, "HSE06": -3.0, "DD-PBE0": -3.3, "HISS": -5.6, "HSE06, relaxed": -3.1}, "range_in_decades": 3.9, "H's_rate_over_D's": 1.2}, "400 °C": {"prefactor_THz": 53.0, "log10_of_the_rate_per_second": {"r²SCAN": 1.6, "HSE06": 0.6, "DD-PBE0": 0.4, "HISS": -1.4, "HSE06, relaxed": 0.6}, "range_in_decades": 3.0, "H's_rate_over_D's": 1.1}}}]}], "note_on_the_runs": "A run of rough relaxations has up to four, with the time of all and the steps of the longest.", "run_times": ["rough r²SCAN relaxations of a search, in our DFT code, 16 runs (169 atoms): 119 to 647 s each on 8 vCPUs (AMD EPYC).", "rough r²SCAN bands, with their saddles and descents, in our DFT code, 68 runs (169 atoms): 91 to 3,076 s each on 8 vCPUs (AMD EPYC, Intel Xeon).", "r²SCAN saddle search and single point, in our DFT code, 6 runs (169 atoms): 284 to 955 s each on 8 vCPUs (AMD EPYC).", "single points in HSE06, DD-PBE0, HISS, with the search for lower states, in our DFT code, 10 runs (169 atoms): 38 to 66 s each on one H200.", "HSE06 saddle search and single point, in our DFT code, 5 runs (169 atoms): 27 to 35 s each on one H200.", "r²SCAN relaxation and single point, in our DFT code, 5 runs (169 atoms): 180 to 282 s each on 8 vCPUs (AMD EPYC).", "HSE06 relaxation and single point, in our DFT code, 5 runs (169 atoms): 21 to 32 s each on one H200.", "the whole cell's rough r²SCAN force constants, by finite differences, in our DFT code, 7 runs (169 atoms): 168 to 236 s each on one H200."]}